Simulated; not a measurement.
{"formula": "In3AlP4", "space_group": "P-43m", "property": "point defect", "of": {"defect": "Mg on Al's site"}, "method": {"name": "r²SCAN supercell at one k-point, searched from several starting structures in PBEsol, corrected for its size, and set against HSE06's band edges", "program": "VASP 6.6.1, with our DFT code for the band edges and the permittivity, and pydefect 0.10.1 for the correction", "known_error": "Twenty-four acceptors' levels were 0.26 eV from measured ones on average, and mostly too deep; formation energies were 0.5 eV off for Schottky and Frenkel pairs, nearly all in halides, and a like calculation of neutral oxygen vacancies was 0.8 eV off."}, "notes": ["Charges from +1 to −1 were calculated, in a supercell of 48 atoms whose images lie 10.0 Å apart. There, at one mean-value k-point, away from Γ, VASP relaxed seven defect structures with PBEsol, and then, with r²SCAN, the best at each charge that the defect held. A relaxation stops, often at its first step in the second functional, once it is predicted to gain under 4 meV more in the first or 8 meV in the second, and that gain is counted. One that runs out of steps may have up to 50 meV left. The size correction (after Kumagai and Oba) uses a static permittivity of 11.7.", "Only the nearest neighbours are listed, so longer bonds may be left out.", "The remaining notes are on the crystal's structure and ground state.", "The gap in r²SCAN is typically 20 to 30% too narrow, by our tests."], "caution": "Some of these results are doubtful; see the notes after them.", "structure": {"cell": {"a": 5.793}, "sites": [["In", "3c", 0, 0.5, 0.5], ["Al", "1a", 0, 0, 0], ["P", "4e", 0.2386, 0.2386, 0.2386]], "relaxed_in": "r²SCAN", "starting_structure": "a calculated one from the Alexandria database"}, "values": {"host_band_gap_eV": 2.0, "stable_charges": [0, -1], "transition_levels": [{"charges": "0/-1", "above_valence_band_eV": 0.08, "below_conduction_band_eV": 1.92, "kind": "shallow acceptor"}], "formation_energy_with_fermi_level_at_valence_band_top_eV": {"0": 1.23, "-1": 1.31}, "formation_energy_with_fermi_level_in_mid_gap_eV": 0.31, "growth_for_these_energies": {"favours_the_defect": "most", "chemical_potentials_from_elements_at_0_K_eV": {"Mg": -1.25, "Al": -1.3}, "in_equilibrium_with": ["the phases into which the crystal would decompose, in its place", "solid InP from the Materials Project", "solid Mg₃P₂ from the Materials Project", "solid MgP₄ from the Materials Project"]}}, "ground_state": {"method": "r²SCAN", "program": "our DFT code", "energy_above_hull_meV_per_atom": 9, "magnetic_order": "none"}, "notes_on_the_results": {"notes": ["Aligned by the mean electrostatic potential, HSE06's valence-band top lies 0.25 eV below r²SCAN's, and its conduction-band bottom 0.06 eV above r²SCAN's, whose gap is 1.69 eV with the supercell's settings. Unless it is said below, a deep level stays put while those edges move, so its depth changes by that edge's shift.", "The level (0/−1) is shallow: no deeper state of its hole was found by a search that began in PBEsol, and a hydrogen-like model with a calculated band mass of 0.82 free-electron masses binds it by roughly 0.081 eV.", "At a charge of −1, it has 4 P at 2.51 Å, where Al had 4 P at 2.39 Å.", "These energies put the crystal 9 meV per atom above its competing phases of other formulas, which is within the functional's error, so it is taken as level with them, which narrows the chemical potentials' range or fixes them.", "With the Fermi level at the valence-band top, the formation energy is 2.21 eV at a charge of +1. By these runs that charge is never stable, and in a larger cell the defect may not keep it.", "With the Fermi level less than 0.70 eV below the conduction-band bottom its energy is below zero, so it would form until it had pushed the Fermi level back."]}, "run_times": {"this_property": ["Our DFT code, r²SCAN single point (8 atoms, 54 k-points): 5 s on 4 vCPUs (AMD EPYC).", "Our DFT code, HSE06 single point with band energies (8 atoms, 54 k-points, bands at 1 k-point): 16 s on 16 vCPUs (AMD EPYC).", "Our DFT code, r²SCAN single point with band energies (8 atoms, 5×5×5 k-mesh, bands at 4 k-points): 6 s on 4 vCPUs (AMD EPYC).", "Our DFT code, r²SCAN DFPT Γ-point phonons, permittivity and Born charges with their ground state (8 atoms, 5×5×5 k-mesh, further k-points of its own for the field's response): 20 s on 16 vCPUs (AMD EPYC).", "pydefect, finite-size charge corrections, 6 runs: 2 to 3 s each on 4 vCPUs (AMD EPYC), summing to 16 s.", "Its runs, timed or not, include those on the perfect crystal, and any on an element, but not those behind its hull of competing phases."]}}